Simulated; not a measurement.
{"material": "amorphous Si₇₁Zr₂₀B₉ oxide", "nominal_atomic_percent": {"B": 3.05, "O": 66.16, "Si": 24.03, "Zr": 6.77}, "how_its_cells_were_made": "The learned potential PET-MAD-S 1.6 cooled 6 melts of about 100 atoms (starting temperature 4300 to 4500 K) at 120 K/ps, with its pressure corrected to DFT's, to 45% of their starting temperature, and then to 300 K in a few ps. VASP, in r²SCAN+rVV10 without spin, then relaxed each glass's atoms and volume at 0 K. Springs kept the hot anions from pairing. So fast a quench leaves more disorder than a real glass has, and the composition may really crystallise or unmix.", "caution": "Some of these results are doubtful; see the notes after them.", "cells": 6, "density": {"method": "The volume that VASP's r²SCAN+rVV10 gave after the learned potential's quench.", "known_error": "It was 4% from the measured density (root mean square) in 45 oxide glasses and dense films.", "g_per_cm3": 2.74}, "thermal_conductivity": {"method": "Calculated by the harmonic theory of Allen and Feldman, in r²SCAN+rVV10 without spin, by our plane-wave PAW DFT code. That relaxed each cell's atoms again at its volume, to 0.003 eV/Å, and found its force constants by perturbation theory, at 500 eV and Γ. They were interpolated to 4×4×4 wavevectors, with the long-ranged forces of the Born charges. A mode's diffusivity sums its couplings to the others by the heat flux, and we gave that sum's delta function a Gaussian's standard deviation of 1.4 to 1.5 meV, which is four spacings of the lower half of the modes. The modes have Bose–Einstein statistics, and the structure is frozen at every temperature. Anharmonicity, the long free paths of sound waves, any electrons' heat and a film's interfaces are left out.", "known_error": "It usually reads low, and it failed its check on films. For about 55 bulk oxide glasses at room temperature, it gave a median 0.8 of the measured value, and 0.65 to 1.1 for eight in ten. About a quarter of those were measured as diffusivities, which we multiplied by our own heat capacities. For 19 oxide and nitride films the median was 0.8 too, but that range was 0.5 to 1.6, and it predicted the changes between one laboratory's films no better than assuming none. In–Zn and In–Ga–Zn oxides read 0.45 to 0.75, and no oxide of Hf or Zr could be checked. Other temperatures are nearly unchecked, and the cold values can be much lower still, as Si₃N₄'s was at 100 K.", "numerical_tests": "In tests on three to fourteen oxide cells each, other k-points, a higher cutoff or HSE06 moved the value at 300 K by under 2%. Twice the atoms moved Al₂O₃'s by 2%, and SiO₂'s by −1 ± 8%. VASP's force constants, with our own sum, agreed within 3% in two cells.", "cautions": ["Some of these results are doubtful; see the notes after them."], "at_300_k_w_per_m_k": 0.749, "its_standard_error_over_the_cells": 0.03, "by_cell_at_300_k_w_per_m_k": {"1": 0.64, "2": 0.763, "3": 0.735, "4": 0.716, "5": 0.784, "6": 0.855}, "thermal_diffusivity_at_300_k_mm2_per_s": 0.425, "by_temperature_w_per_m_k": {"100 K": 0.401, "150 K": 0.538, "200 K": 0.631, "250 K": 0.698, "300 K": 0.749, "400 K": 0.82, "500 K": 0.865, "600 K": 0.894}, "notes_on_the_results": {"cautions": ["In cell 6, some interpolated modes away from Γ are imaginary, and are left out."]}}, "minimum_thermal_conductivity": {"method": "Cahill and Pohl's formula, for comparison, with the speeds of sound from Voigt's averages of VASP's r²SCAN+rVV10 elastic constants. For those a learned potential proposed how the ions follow a strain.", "known_error": "For about 75 oxides and nitrides, the value at 300 K was a median 1.0 times the measured one, and 0.7 to 1.6 for eight in ten. Such cells' Young's moduli average about a fifth under the measured ones, so the speeds are probably a tenth low.", "longitudinal_and_transverse_speeds_km_per_s": [5.03, 3.0], "at_300_k_w_per_m_k": 0.93, "at_high_temperature_w_per_m_k": 1.0}, "thermodynamics": {"method": "Our harmonic sums over the same r²SCAN+rVV10 modes of our DFT code, at constant volume.", "known_error": "They weren't checked against measurements. They leave out anharmonicity, expansion, the glass transition and the configurational entropy.", "heat_capacity_j_per_g_k": {"100 K": 0.243, "150 K": 0.373, "200 K": 0.48, "250 K": 0.569, "300 K": 0.644, "400 K": 0.756, "500 K": 0.832, "600 K": 0.883}, "vibrational_entropy_at_300_k_j_per_k_and_mole_of_atoms": 15.3, "zero_point_energy_mev_per_atom": 99.1}, "vibrations": {"method": "Our sums over the same harmonic r²SCAN+rVV10 modes and Allen–Feldman diffusivities of our DFT code, with the cells pooled. A participation ratio is 1 where all atoms share a mode's energy equally.", "known_error": "They weren't checked against measurements. In four cells of various glasses, VASP's wavenumbers agreed within about 5 cm⁻¹ (root mean square). So small a cell describes the lowest band poorly, and overstates a localised mode's participation ratio.", "columns": ["per cent of the modes", "their mean diffusivity in mm²/s", "per cent of the conductivity at 300 K", "their mean participation ratio at Γ", "per cent of the infrared intensity at Γ, by the Born charges of every cell"], "by_wavenumber_per_cm": {"0 to 100": [7.1, 0.811, 21.8, 0.4, 0.2], "100 to 200": [12.7, 0.628, 29.1, 0.44, 0.8], "200 to 300": [12.8, 0.445, 19.4, 0.43, 2.3], "300 to 400": [12.5, 0.324, 12.3, 0.43, 5.5], "400 to 500": [10.7, 0.271, 7.7, 0.39, 9.8], "500 to 600": [7.4, 0.195, 3.2, 0.28, 5.2], "600 to 700": [5.3, 0.173, 1.7, 0.25, 4.1], "700 to 800": [5.4, 0.212, 1.6, 0.25, 4.4], "800 to 900": [5.6, 0.129, 0.8, 0.17, 7.8], "900 to 1000": [5.2, 0.131, 0.6, 0.12, 18.3], "1000 to 1100": [7.3, 0.205, 0.9, 0.2, 23.6], "1100 to 1200": [5.4, 0.244, 0.6, 0.17, 9.8], "1200 to 1300": [1.4, 0.145, 0.1, 0.06, 3.2], "1300 to 1400": [0.6, 0.081, 0.0, 0.04, 2.3], "1400 to 1500": [0.6, 0.066, 0.0, 0.03, 2.1], "1500 to 1600": [0.1, 0.059, 0.0, 0.02, 0.3], "2000 to 2100": [0.1, 0.032, 0.0, 0.02, 0.3]}}, "dielectric_response": {"method": "Perturbation theory in r²SCAN+rVV10 by our DFT code, on a shifted 2×2×2 mesh, with the ions' part from the harmonic modes at Γ. One soft mode can dominate that part in a cell, so these are medians over every cell.", "known_error": "These weren't themselves checked against measurements. In 356 oxide cells both constants were a median 2% above those of a method in VASP, whose static constant erred by about 25% against measured oxides. That one was 1.6 to 1.8 times too high for five of nine films with much La or Zr, and only 0.4 to 0.6 of the four highest measured constants, those of Nb₂O₅, SrTa₂O₆, LaLuO₃ and a bismuth borate.", "electronic_dielectric_constant": 2.53, "static_dielectric_constant": 5.74, "mean_born_charges_e": {"B": 2.21, "O": -1.75, "Si": 3.32, "Zr": 4.4}}, "notes_on_the_results": {"caution": ["In these cells, as last relaxed in r²SCAN+rVV10 by our DFT code, boron has only two neighbours within 2 Å at 1 of 18 sites. The learned potential's fast quench often leaves such atoms, which a real glass needn't have. In r²SCAN+rVV10, cells with them typically have a harmonic mode at 1,800 to 2,100 cm⁻¹, which cells without them lack."]}, "run_times": ["r²SCAN+rVV10 relaxation, perturbation theory with a field and Allen–Feldman sums in our DFT code, 6 runs (98 to 103 atoms): 467 to 673 s each on 16 vCPUs (AMD EPYC)."]}